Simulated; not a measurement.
{"formula": "AgSe2Br6", "space_group": "P-1", "property": "effective masses", "method": {"name": "r²SCAN+rVV10 without spin–orbit coupling or phonons, as the bare bands' conductivity masses, averaged over each edge's carriers at 300 K", "program": "The DFT code and BoltzTraP2 26.3.1", "known_error": "Our tests don't cover masses that fail their checks, or that are from a gap under 0.1 eV."}, "notes": ["Carrier masses, by BoltzTraP2 on the DFT code's bands in r²SCAN+rVV10 without spin–orbit coupling, whose gap is 0.10 eV. They are averaged over the carriers in all of a band edge's valleys at 300 K, with one relaxation time. The figures in these notes are only a guide, and aren't given as values.", "The remaining notes are on the crystal's structure and ground state.", "r²SCAN+rVV10 can choose the wrong magnetic order, or give one to a crystal that really has none."], "caution": "Some of these results are doubtful; see the notes after them.", "values": {"electron_mass_mₑ": null, "hole_mass_mₑ": null}, "structure": {"cell": {"a": 4.161, "b": 7.791, "c": 8.819, "alpha": 102.39, "beta": 102.7, "gamma": 89.03}, "sites": [["Ag", "1a", 0, 0, 0], ["Se", "2i", 0.3503, 0.2366, 0.2357], ["Br", "2i", 0.0763, 0.4961, 0.2098], ["Br", "2i", 0.2533, 0.1966, 0.4757], ["Br", "2i", 0.3396, 0.1517, 0.8481]], "relaxed_in": "r²SCAN+rVV10", "starting_structure": "a calculated one, made by putting other elements into a structure from the Materials Project or the Crystallography Open Database and relaxing it with the learned potential PET-OMat"}, "ground_state": {"method": "r²SCAN+rVV10", "program": "dft", "energy_above_hull_meV_per_atom": 35, "magnetic_order": "antiferromagnetic"}, "notes_on_the_results": {"notes": ["Electrons: 0.51 mₑ at 14° from c, 1.59 at 23° from [111] and 5.45 at 28° from a, with a harmonic mean of 1.08. Their density-of-states mass, with all bands and valleys, is 2.24 mₑ. At the edge's own wavevector, the next band of its spin lies 1.45 eV higher. Among the states within 0.1 eV of the edge, that vertical distance falls to about 1.15 eV.", "Holes: 1.01 mₑ at 16° from [111], 1.78 at 32° from [11−1] and 8.15 at 20° from [1−10], with a harmonic mean of 1.79. Their density-of-states mass, with all bands and valleys, is 3.63 mₑ. At the edge's own wavevector, the next band of its spin lies 0.89 eV lower. Among the states within 0.1 eV of the edge, that vertical distance falls to about 0.55 eV.", "The magnetic cell is twice as large as the crystal's primitive cell. That folds the bands, so the next band can be the same one, brought from another wavevector.", "With a gap under 0.1 eV the masses are unsure, since a slight error in the levels could close it, or change a light mass greatly.", "The remaining notes are on the crystal's structure and ground state.", "In r²SCAN+rVV10, a gap as narrow as this crystal's is often half the real one, or less."]}, "run_times": {"this_property": ["r²SCAN+rVV10 single point with band energies, 7 runs (18 atoms, 180 k-points, spin-polarised): from 55 s (bands at 2 k-points) to 2.4 min (bands at 126 k-points) on 16 vCPUs (Intel Xeon), summing to 12 min.", "BoltzTraP2, band interpolation and Boltzmann transport (18 atoms, 4 bands, 687 irreducible k-points): 24 s on 4 vCPUs (AMD EPYC).", "Together these used 3.2 vCPU-hours."]}}